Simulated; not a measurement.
{"formula": "PtAu3In2", "space_group": "C2/m", "property": "Bader charges", "method": {"name": "r²SCAN, with Bader's analysis of the density", "program": "our DFT code", "known_error": "In our tests on over 100 crystals, our DFT code's and VASP's mean charges of an element differed by 0.01 e in the median, and by about 0.3 e at most, in perchlorates, where our DFT code's match a calculation with all the electrons."}, "notes": ["Sites are numbered by element in the order of the structure's list, and are given only where an element's atoms differ by 0.05 e or more.", "A Bader charge is not an oxidation state: in a salt it's usually smaller, and in an alloy it also counts how the atoms share the space.", "Our own script averages the atoms' charges, and gives any maximum of the density on a bond between two like atoms of a non-metal or metalloid to those atoms.", "Electrons between the atoms, as in an electride, count as an atom's unless the density has a maximum there.", "The values leave out spin–orbit coupling."], "values": {"mean_charges_e": {"Pt": -1.02, "Au": -0.23, "In": 0.86}, "charges_of_unlike_sites_e": {"Au1": -0.21, "Au2": -0.19, "Au3": -0.3}, "mean_basin_volumes_Å3": {"Pt": 22.6, "Au": 19.8, "In": 16.7}}, "structure": {"cell": {"a": 13.43, "b": 3.426, "c": 10.647, "beta": 109.41}, "sites": [["Pt", "4i", 0.1074, 0, 0.0206], ["Au", "4i", 0.0632, 0, 0.405], ["Au", "4i", 0.2763, 0, 0.6195], ["Au", "4i", 0.3857, 0, 0.3548], ["In", "4i", 0.2286, 0, 0.8608], ["In", "4i", 0.4801, 0, 0.8265]], "relaxed_in": "r²SCAN", "starting_structure": "a calculated one from the Alexandria database"}, "ground_state": {"method": "r²SCAN", "program": "our DFT code", "energy_above_hull_meV_per_atom": 73, "magnetic_order": "none"}, "run_times": {"this_property": ["Our DFT code, r²SCAN single point with Bader charges (12 atoms, 400 k-points): 19 s on 16 vCPUs (AMD EPYC)."]}}